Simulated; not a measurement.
{"material": "amorphous SiO₂/largely crystalline HfO₂ with an oxide layer of 75% La and 25% Tc", "family": "dipole layers between amorphous silica and largely crystalline hafnia", "design": {"dopant": "La", "codopant": "Tc", "share": 25}, "added_cations_1e14_per_cm2": {"La": 5.44, "Tc": 1.81}, "method": "Learned potentials made this structure. NEP89 quenched the two films, and PET-MAD relaxed them, and then, with every mass set to 25 u, melted the middle of the stack at 5000 K, held it at 3200 K for 4.5 ps, cooled it to 1400 K in 9 ps and then to 100 K, and relaxed it. r²SCAN at 500 eV (PAW, Γ point, dipole correction) then relaxed it for up to 12 steps, towards 0.12 eV/Å. Atoms tagged 0 stayed where the potentials put them, and those tagged 2 moved as one body. The undoped stacks' and crystalline oxides' values were calculated beforehand in the DFT code, with the same PAW files. A threshold shift is the vacuum step of a blank, which is the same stack with a layer of HfO₂, less this stack's. In trials with Tc alone, no chain of bonds joined the silica to the hafnia in 8 of 11 cells. The shift of such a cell is that of two separate faces with the oxide between them, and not of a bonded gate stack.", "check_against_measurements": "This method missed its check: for six elements, differences between mean shifts were 0.32 V off, where 0.25 was allowed and predicting no change gives 0.44. That supports a large change's direction, and not its size. The other quantities are unchecked. No measured shift was compared for Tc.", "limits": "There is no silicon channel, gate metal or fixed charge, and the layer was put at the interface by hand. The potentials have no explicit long-range electrostatics. PET-MAD's energies favour large dipoles more than r²SCAN's do, so it probably exaggerates differences between layers. The slab's free faces can set its gap. The melt's height is fixed by an assumed volume for each oxide, which the added thickness mostly repeats.", "note": "This is one small glass. Its step scatters from glass to glass by 0.6 to 1.2 V, depending on the layer, so only the mean of many is a prediction. A state's shares are as the DFT code divides it among the atoms, and another division would give other shares.", "zero_of_the_shifts": "The blank only adds HfO₂ to HfO₂, which should shift nothing, yet its vacuum step lies 0.26 ± 0.05 V from that of the stack with no layer, for an unknown cause. So the zero of these shifts is unsure by about that much, and those from the blank were mostly more negative than the measured ones.", "threshold_shift_of_all_cells_V": {"mean": -0.511, "standard_error": 0.071, "cells": 113, "mean_from_the_stack_with_no_layer": -0.247}, "r2SCAN": {"vacuum_step_hafnia_less_silica_eV": -1.02, "slab_gap_eV": 1.42, "highest_filled_state_shares": {"O": 0.95, "Si": 0.0, "Hf": 0.05, "La": 0.01, "Tc": 0.0}, "lowest_empty_state_shares": {"O": 0.49, "Si": 0.0, "Hf": 0.01, "La": 0.02, "Tc": 0.48}, "threshold_shift_V": -0.657, "largest_force_left_eV_per_angstrom": 0.102, "dopants": {"La": {"effective_coordination_number": 5.12, "oxygen_bond_angstrom": 2.417, "share_of_its_oxygens_on_Si": 0.44, "share_of_its_oxygens_on_Hf": 0.28}, "Tc": {"effective_coordination_number": 4.31, "oxygen_bond_angstrom": 1.747, "share_of_its_oxygens_on_Si": 0.0, "share_of_its_oxygens_on_Hf": 0.11}}, "Si_O_Si_bridges": 42, "oxygens_on_one_Si": 13, "O_O_bonds": 0}, "structure_from_the_learned_potentials": {"cell_angstrom": [10.5, 10.5, 30.0], "elements": "O O O O Si O O Si Si Si O O Si O O O O Si Si O O O O O Si Si O Si O O O O O Si Si Si O Si Si Si Si O O O O O O Si O O O O O O O O O O Si Si Si O O Si O O Si O O O Si O O O Hf O O Hf O O O Hf O O Hf O Hf Hf O O O O Hf Hf Hf O O O Hf Hf O O O O O O O Hf Hf Hf Hf O O Hf Hf O O O O Hf O O Hf Hf O Hf O Hf O O O Hf O O O O O O Hf O O O O O La O O La O O La O La O La O O O O O O O O La Tc O O Tc", "tags": "010010111110011101101110100110101000000001110010011010100001000001101110212112121222212221121112211222222211111112221111121121121212121222221211111111111111111111111111", "positions_angstrom": [[6.782, 2.084, 7.348], [1.838, 7.673, 11.283], [2.41, 1.189, 8.146], [6.141, 0.869, 5.109], [2.693, 10.069, 15.25], [6.708, 7.78, 6.377], [9.768, 10.456, 14.734], [0.508, 1.121, 10.99], [0.434, 6.72, 11.7], [10.442, 0.907, 15.855], [5.687, 2.734, 11.694], [4.824, 8.987, 5.23], [7.979, 6.825, 6.795], [0.319, 9.755, 19.716], [9.657, 5.497, 12.047], [3.847, 0.381, 14.414], [10.348, 5.186, 8.03], [2.85, 2.034, 9.485], [9.438, 6.287, 8.982], [9.706, 1.882, 7.751], [1.428, 2.254, 10.311], [6.096, 0.015, 17.457], [8.31, 5.391, 9.8], [5.014, 4.557, 7.546], [5.268, 1.287, 11.064], [10.426, 5.354, 6.415], [1.465, 5.712, 5.963], [5.177, 10.132, 13.701], [2.246, 9.259, 9.088], [2.702, 5.34, 8.241], [6.911, 5.058, 12.204], [10.083, 3.88, 5.858], [2.5, 3.777, 14.839], [9.359, 0.531, 8.585], [7.016, 2.098, 5.736], [4.957, 0.007, 5.837], [5.346, 5.989, 5.287], [6.513, 0.741, 8.205], [1.21, 9.049, 7.869], [5.143, 7.518, 5.897], [9.977, 2.309, 6.204], [10.375, 6.922, 10.115], [1.309, 10.173, 11.281], [10.453, 2.5, 15.522], [9.336, 6.486, 5.92], [7.905, 10.429, 8.224], [3.726, 1.164, 10.554], [2.366, 6.455, 7.114], [0.948, 1.643, 5.87], [5.55, 0.258, 12.271], [6.169, 1.038, 9.748], [7.331, 5.355, 6.984], [7.058, 2.885, 14.052], [8.602, 1.874, 5.396], [3.696, 3.37, 9.349], [1.222, 7.476, 7.659], [6.362, 3.542, 5.335], [3.753, 7.246, 6.76], [2.174, 0.802, 6.55], [8.328, 4.918, 11.343], [5.979, 4.816, 6.265], [10.334, 9.829, 8.144], [5.356, 10.391, 7.434], [4.13, 4.898, 8.862], [1.809, 9.721, 6.521], [8.375, 3.286, 11.694], [6.909, 3.391, 12.548], [3.577, 0.885, 5.729], [9.658, 0.827, 10.154], [3.919, 8.949, 11.147], [2.426, 9.046, 10.656], [8.545, 7.534, 8.115], [7.599, 5.556, 23.065], [4.983, 3.484, 16.075], [2.347, 6.675, 23.362], [2.347, 6.879, 21.215], [2.386, 4.047, 20.479], [9.349, 1.423, 23.363], [2.363, 9.431, 21.341], [7.597, 8.082, 22.873], [7.593, 4.459, 19.218], [4.097, 4.091, 24.462], [4.089, 2.835, 22.878], [5.848, 8.048, 24.824], [2.347, 1.426, 23.363], [9.398, 4.338, 21.06], [5.85, 6.674, 23.356], [4.097, 9.34, 24.459], [2.35, 5.241, 24.891], [0.857, 1.699, 19.154], [1.838, 9.3, 14.107], [0.594, 8.081, 22.875], [7.401, 8.176, 20.736], [2.254, 0.233, 19.854], [4.106, 3.003, 20.631], [5.851, 5.24, 24.885], [0.596, 2.832, 22.88], [5.625, 9.329, 20.509], [6.01, 0.472, 19.419], [5.849, 1.424, 23.361], [9.348, 2.796, 24.833], [2.345, 8.048, 24.831], [5.848, 10.488, 24.888], [2.349, 10.49, 24.889], [4.097, 0.309, 23.069], [7.597, 2.832, 22.877], [5.849, 4.202, 21.158], [9.314, 5.667, 19.486], [7.614, 3.102, 20.749], [0.659, 3.176, 20.71], [3.961, 8.088, 20.704], [4.378, 6.852, 19.074], [2.581, 5.11, 16.803], [0.598, 9.337, 24.46], [7.598, 9.336, 24.458], [9.349, 10.486, 24.89], [9.071, 5.834, 17.286], [3.366, 9.031, 16.266], [5.79, 6.887, 21.242], [9.408, 0.674, 19.262], [9.32, 7.175, 21.149], [7.599, 0.307, 23.071], [0.238, 9.718, 13.167], [5.815, 5.461, 19.58], [9.347, 8.045, 24.828], [0.75, 8.067, 20.785], [4.563, 6.297, 16.131], [7.6, 4.09, 24.458], [5.982, 1.668, 21.154], [9.347, 5.239, 24.887], [4.049, 1.252, 19.373], [0.599, 4.088, 24.464], [2.306, 1.674, 21.297], [5.847, 2.799, 24.829], [7.489, 6.94, 19.212], [0.599, 0.305, 23.07], [0.6, 5.554, 23.071], [2.347, 2.799, 24.835], [9.35, 6.673, 23.358], [4.089, 8.084, 22.875], [9.367, 1.707, 21.063], [4.097, 5.558, 23.07], [7.595, 1.807, 19.048], [9.808, 5.446, 14.717], [4.034, 6.813, 12.012], [8.0, 9.831, 19.77], [0.165, 1.38, 12.543], [0.488, 3.778, 13.346], [5.015, 8.526, 13.823], [0.468, 6.937, 19.126], [5.697, 8.525, 16.191], [0.109, 4.167, 18.845], [7.078, 1.673, 16.039], [9.505, 0.749, 17.186], [2.485, 7.238, 17.709], [6.385, 10.446, 14.778], [1.579, 0.538, 16.064], [0.266, 7.69, 16.107], [1.516, 5.633, 12.418], [4.438, 5.13, 13.855], [8.008, 7.587, 15.426], [4.651, 3.973, 18.953], [4.64, 5.8, 10.052], [1.498, 3.219, 17.339], [3.959, 4.712, 15.469], [3.093, 9.059, 19.039], [10.212, 7.929, 12.634], [9.411, 6.682, 15.836]]}, "structure_after_r2SCAN": {"cell_angstrom": [10.5, 10.5, 30.0], "elements": "O O O O Si O O Si Si Si O O Si O O O O Si Si O O O O O Si Si O Si O O O O O Si Si Si O Si Si Si Si O O O O O O Si O O O O O O O O O O Si Si Si O O Si O O Si O O O Si O O O Hf O O Hf O O O Hf O O Hf O Hf Hf O O O O Hf Hf Hf O O O Hf Hf O O O O O O O Hf Hf Hf Hf O O Hf Hf O O O O Hf O O Hf Hf O Hf O Hf O O O Hf O O O O O O Hf O O O O O La O O La O O La O La O La O O O O O O O O La Tc O O Tc", "tags": "010010111110011101101110100110101000000001110010011010100001000001101110212112121222212221121112211222222211111112221111121121121212121222221211111111111111111111111111", "positions_angstrom": [[6.782, 2.084, 7.348], [1.836, 7.665, 11.264], [2.41, 1.189, 8.146], [6.141, 0.869, 5.109], [2.669, 10.025, 15.134], [6.708, 7.78, 6.377], [9.746, 10.342, 14.65], [0.499, 1.104, 10.968], [0.44, 6.678, 11.662], [10.407, 0.848, 15.722], [5.635, 2.744, 11.682], [4.824, 8.987, 5.23], [7.979, 6.825, 6.795], [0.295, 9.852, 19.653], [9.679, 5.42, 11.97], [3.808, 0.348, 14.292], [10.348, 5.186, 8.03], [2.84, 2.04, 9.483], [9.433, 6.282, 8.971], [9.706, 1.882, 7.751], [1.411, 2.254, 10.305], [6.074, -0.004, 17.381], [8.292, 5.39, 9.765], [5.014, 4.557, 7.546], [5.252, 1.294, 11.047], [10.426, 5.354, 6.415], [1.465, 5.712, 5.963], [5.167, 10.107, 13.638], [2.274, 9.244, 9.063], [2.702, 5.34, 8.241], [6.909, 5.064, 12.169], [10.083, 3.88, 5.858], [2.442, 3.7, 14.755], [9.359, 0.531, 8.585], [7.016, 2.098, 5.736], [4.957, 0.007, 5.837], [5.346, 5.989, 5.287], [6.513, 0.741, 8.205], [1.21, 9.049, 7.869], [5.143, 7.518, 5.897], [9.977, 2.309, 6.204], [10.381, 6.914, 10.09], [1.292, 10.152, 11.215], [10.397, 2.429, 15.337], [9.336, 6.486, 5.92], [7.905, 10.429, 8.224], [3.706, 1.167, 10.553], [2.366, 6.455, 7.114], [0.948, 1.643, 5.87], [5.576, 0.241, 12.22], [6.154, 1.059, 9.733], [7.331, 5.355, 6.984], [7.036, 2.923, 14.014], [8.602, 1.874, 5.396], [3.684, 3.375, 9.349], [1.222, 7.476, 7.659], [6.362, 3.542, 5.335], [3.753, 7.246, 6.76], [2.174, 0.802, 6.55], [8.315, 4.888, 11.295], [5.979, 4.816, 6.265], [10.334, 9.829, 8.144], [5.356, 10.391, 7.434], [4.13, 4.898, 8.862], [1.809, 9.721, 6.521], [8.322, 3.255, 11.627], [6.877, 3.4, 12.506], [3.577, 0.885, 5.729], [9.637, 0.822, 10.152], [3.914, 8.952, 11.138], [2.427, 9.03, 10.632], [8.545, 7.534, 8.115], [7.605, 5.628, 22.92], [4.924, 3.41, 15.97], [2.353, 6.747, 23.216], [2.361, 6.95, 21.053], [2.39, 4.144, 20.406], [9.355, 1.495, 23.218], [2.389, 9.52, 21.237], [7.602, 8.154, 22.728], [7.595, 4.532, 19.081], [4.103, 4.163, 24.316], [4.095, 2.906, 22.733], [5.853, 8.119, 24.679], [2.352, 1.498, 23.218], [9.396, 4.42, 20.929], [5.855, 6.745, 23.211], [4.102, 9.412, 24.314], [2.356, 5.313, 24.746], [0.854, 1.776, 19.014], [1.816, 9.241, 13.995], [0.6, 8.153, 22.73], [7.398, 8.238, 20.604], [2.242, 0.301, 19.74], [4.099, 3.075, 20.497], [5.856, 5.311, 24.74], [0.601, 2.904, 22.735], [5.618, 9.389, 20.388], [6.016, 0.529, 19.331], [5.854, 1.496, 23.216], [9.354, 2.868, 24.688], [2.351, 8.12, 24.686], [5.853, 10.56, 24.743], [2.354, 10.562, 24.744], [4.103, 0.381, 22.924], [7.603, 2.903, 22.732], [5.847, 4.27, 21.022], [9.312, 5.747, 19.373], [7.615, 3.176, 20.615], [0.671, 3.259, 20.578], [3.964, 8.153, 20.562], [4.452, 6.974, 18.865], [2.549, 5.093, 16.663], [0.603, 9.409, 24.315], [7.604, 9.408, 24.313], [9.354, 10.558, 24.744], [9.035, 5.89, 17.167], [3.357, 8.998, 16.151], [5.787, 6.946, 21.088], [9.398, 0.735, 19.153], [9.326, 7.245, 21.005], [7.604, 0.379, 22.926], [0.206, 9.647, 13.075], [5.823, 5.526, 19.44], [9.352, 8.117, 24.682], [0.766, 8.145, 20.646], [4.599, 6.196, 15.979], [7.605, 4.162, 24.313], [5.993, 1.741, 21.021], [9.352, 5.311, 24.742], [4.053, 1.287, 19.258], [0.604, 4.16, 24.319], [2.299, 1.757, 21.15], [5.852, 2.871, 24.684], [7.499, 7.029, 19.059], [0.604, 0.377, 22.925], [0.605, 5.626, 22.926], [2.352, 2.87, 24.69], [9.355, 6.745, 23.213], [4.095, 8.156, 22.73], [9.363, 1.788, 20.923], [4.102, 5.63, 22.925], [7.588, 1.876, 18.892], [9.784, 5.38, 14.634], [4.063, 6.818, 11.994], [7.987, 9.914, 19.683], [0.155, 1.338, 12.517], [0.503, 3.717, 13.232], [5.023, 8.497, 13.767], [0.441, 7.03, 18.974], [5.721, 8.52, 16.143], [0.112, 4.256, 18.708], [7.016, 1.704, 15.989], [9.507, 0.746, 17.075], [2.456, 7.216, 17.611], [6.344, 10.435, 14.731], [1.55, 0.501, 15.928], [0.258, 7.659, 15.959], [1.528, 5.611, 12.37], [4.391, 4.974, 13.711], [8.005, 7.573, 15.248], [4.633, 4.05, 18.828], [4.655, 5.808, 10.034], [1.378, 3.216, 17.151], [3.924, 4.653, 15.343], [2.954, 9.051, 18.93], [10.182, 7.841, 12.616], [9.398, 6.666, 15.694]]}, "run_times": ["melt and quench of 2 cells with the learned potential PET-MAD, 64 runs (168 atoms): 2,134 to 11,784 s each on 4 vCPUs (AMD EPYC, Intel Xeon).", "r²SCAN relaxation, 128 runs (168 atoms): 155 to 1,141 s each on 16 vCPUs (AMD EPYC, Intel Xeon).", "HSE06 single point, 4 runs (168 atoms): 984 to 2,833 s each on 16 vCPUs (AMD EPYC, Intel Xeon)."]}